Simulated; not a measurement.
{"subject": "Segregation of O as an interstitial to the Σ11 (113)[1-10] symmetric tilt boundary of NiSi2 (fluorite)", "series": ["Guests as interstitials at the Σ11 (113)[1-10] symmetric tilt boundary of NiSi2 (fluorite), in which the guest changes", "O as an interstitial at the grain boundaries of NiSi2 (fluorite), in which the boundary changes"], "method": "Plane-wave PAW r²SCAN, at a cutoff of 540 eV, with no spin–orbit coupling, zero-point energy or entropy. The periodic cell has 126 sites and one guest for every 0.72 nm² of the boundary, 8.5 Å from its images. Its size is fixed, and its second boundary, whose atoms are held, is 11.7 Å away. The learned potential PET-MAD proposed forms at the boundary from 62 starts. r²SCAN relaxed 7 of those forms, mostly the likeliest to be lowest. The perfect crystal, in a cell of 96 sites, was searched likewise. The potential also started the guest on the host's sites, with that atom pushed into a hole or onto the face, and in further holes. Forms that DFT found lower from those are included. Throughout, the perfect crystal included, the guest is an added atom. It may prefer another sort of site, which isn't compared here. A guest beside a vacancy wasn't tried, and a large one may lie lower there. Relaxations ran to 0.015 eV/Å, looser than the program's default, on 5 k-points with a Gaussian smearing of 0.25 eV. Each energy is a single point on 35 k-points, at a smearing of 0.15 eV, with a search for lower electronic states, extrapolated to no smearing. In those the program solves a few k-points and interpolates to the rest, which isn't its default, and the search's trials take a coarser mesh. The other cells' meshes are about as dense. The other methods are such single points on r²SCAN's lowest structures, scaled to their own volume of NiSi2: PBEsol (510 eV, lengths × 1.0007) and RPBE (510 eV, lengths × 1.0174). Neighbours are an element's atoms up to 1.25 times as far as its nearest. A Bader charge is left out where the program warned that the basins are ill-defined. A segregation energy is a form's energy less that of the guest's lowest form in the perfect crystal, so a negative one means that the boundary binds it. Whether the guest would dissolve or precipitate isn't tested.", "known_errors": "In our tests on 6 cases in conducting compounds, twice the area moved the lowest segregation energy by 0.03 eV on average (3% of the mean size, and at most 0.05 eV), and the change in the work of separation by 0.02 eV on average (2% of the mean size, and at most 0.03 eV). Harder searches on other potentials found a form over 0.05 eV lower, in the bulk or at the boundary, in 1 of 20 random cases, and on the faces in 1 of 20. The wider cells were of NiAl, RuAl and TiN, the searches were in those, ZrN and TaN, and neither had a silicide or an antisite. An added guest in a conducting compound has many forms. ", "lab_check": "Too few measurements could be compared to pass or fail our segregation energies in conducting compounds. Against the only one, a loosely measured free energy in NiAl, r²SCAN bound the guest too strongly, by 438% of the measured size.", "clean_boundary": {"method": "r²SCAN", "crystal": "fluorite", "sigma": 11, "disorientation_deg": 50.48, "energy_J_m2": 0.734, "excess_volume_A": 0.31, "work_of_separation_J_m2": 2.15, "roomiest_hole_radius_A": 2.31, "roomiest_hole_radius_in_the_bulk_A": 2.33, "repeat_in_coincidence_cells": 1, "found_by": "A search of 2,707 trials on interatomic potentials, ranked by the learned PET-MAD, varied the grains' slide, the boundary's number of atoms and its repeat, at the crystal's composition. r²SCAN relaxed the lowest candidates, and this is the lowest of those that ended soundly, or the simplest that ties with it."}, "doubts": ["Some of these results are doubtful; see the notes after them."], "in_the_perfect_crystal": [{"form": "interstitial", "r²SCAN": {"nearest_site_of_the_clean_cell_A": 1.39, "guest_to_neighbours_A": {"Si": [1.67, 1.67], "Ni": [1.9]}, "guest_Voronoi_volume_A3": 11.4, "largest_move_of_the_host_A": 0.43, "guest_Bader_charge_e": -1.66}}], "at_the_boundary": [{"form": "interstitial, with an atom of Si pushed out of its site, on the plane", "such_places_per_nm2": 4.16, "r²SCAN": {"site_without_the_guest": {"neighbours": "3 Ni at a mean 2.38 Å and 4 Si at a mean 2.54 Å", "Voronoi_volume_A3": 14.8}, "guest_to_the_pushed_atom_A": 4.36, "guest_off_that_site_A": 1.78, "guest_to_neighbours_A": {"Si": [1.6, 1.61]}, "guest_Voronoi_volume_A3": 14.3, "largest_move_of_the_host_but_for_the_pushed_atom_A": 1.25, "segregation_energy_eV": -1.93}}, {"form": "interstitial, on the plane", "such_places_per_nm2": 4.16, "r²SCAN": {"nearest_site_of_the_clean_cell_A": 1.19, "guest_to_neighbours_A": {"Si": [1.63, 1.65]}, "guest_Voronoi_volume_A3": 13.2, "largest_move_of_the_host_A": 0.46, "guest_Bader_charge_e": -1.69, "segregation_energy_eV": -1.76}}, {"form": "interstitial, on the plane", "such_places_per_nm2": 4.16, "r²SCAN": {"nearest_site_of_the_clean_cell_A": 1.48, "guest_to_neighbours_A": {"Si": [1.67, 1.67]}, "guest_Voronoi_volume_A3": 11.5, "largest_move_of_the_host_A": 1.0, "guest_Bader_charge_e": -1.68, "segregation_energy_eV": -1.28}}, {"form": "interstitial, 0.7 Å from the plane", "such_places_per_nm2": 8.31, "r²SCAN": {"nearest_site_of_the_clean_cell_A": 1.26, "guest_to_neighbours_A": {"Si": [1.7, 1.71], "Ni": [1.96]}, "guest_Voronoi_volume_A3": 13.1, "largest_move_of_the_host_A": 0.86, "guest_Bader_charge_e": -1.64, "segregation_energy_eV": -1.05}}, {"form": "interstitial, 1.3 Å from the plane", "such_places_per_nm2": 8.31, "r²SCAN": {"nearest_site_of_the_clean_cell_A": 1.3, "guest_to_neighbours_A": {"Si": [1.68, 1.68], "Ni": [1.92]}, "guest_Voronoi_volume_A3": 12.7, "largest_move_of_the_host_A": 0.46, "guest_Bader_charge_e": -1.66, "segregation_energy_eV": -1.03}}, {"form": "near a site of Ni, whose atom it has pushed into a hole, 3.0 Å from the plane", "such_places_per_nm2": 8.31, "r²SCAN": {"site_without_the_guest": {"neighbours": "7 Si at a mean 2.31 Å", "Voronoi_volume_A3": 11.8}, "guest_to_the_pushed_atom_A": 2.94, "guest_off_that_site_A": 1.2, "guest_to_neighbours_A": {"Si": [1.66, 1.67]}, "guest_Voronoi_volume_A3": 13.1, "largest_move_of_the_host_but_for_the_pushed_atom_A": 1.16, "guest_Bader_charge_e": -1.71, "segregation_energy_eV": -0.79}}], "lowest_form": {"segregation_energy_eV": {"r²SCAN": -1.93, "PBEsol": -1.66, "RPBE": -1.68}, "agreement": "The methods agree on the sign. In r²SCAN, PBEsol and RPBE the boundary binds the guest. They span 0.27 eV, or 14% of the largest."}, "cohesion": {"method": "The cell is parted at the weakest cut that was found for the clean boundary (others may be as weak) by 13 Å of vacuum, with a dipole correction, and relaxed. The change in the work of separation is the guest's energy on the faces less that in its lowest form at the boundary (Rice and Wang's measure), so a positive one strengthens it and a negative one embrittles it. This is ideal brittle parting, with no plasticity, and it matters only as far as the guest gathers there. r²SCAN relaxed 5 of the potential's forms on the faces.", "lab_check": "Too few measurements could be compared to pass or fail our changes to cohesion in conducting compounds. r²SCAN had the right sign for 0 of 2 guests that mechanical tests find to strengthen NiAl's boundaries, or for 2 of 2 with the guest left where the cut finds it. No other compound was checked.", "with_the_guest_in_its_lowest_form_on_or_just_under_either_face": {"form": "added, 0.6 Å beyond the outermost plane of a face that ends in Ni and Si", "r²SCAN": {"guest_to_neighbours_A": {"Si": [1.68, 1.7]}, "largest_move_of_the_host_A": 0.39, "guest_Bader_charge_e": -1.66, "change_in_work_function_eV": 0.01, "segregation_energy_eV": -2.32}}, "with_the_guest_left_where_that_cut_finds_it": {"form": "added, 0.4 Å beyond the outermost plane of a face that ends in Ni and Si, with an atom of Si pushed out of its site", "r²SCAN": {"site_without_the_guest": {"neighbours": "3 Ni at a mean 2.43 Å and 5 Si at a mean 2.69 Å"}, "guest_to_the_pushed_atom_A": 3.59, "guest_off_that_site_A": 1.76, "guest_to_neighbours_A": {"Si": [1.66, 1.68]}, "largest_move_of_the_host_but_for_the_pushed_atom_A": 0.76, "guest_Bader_charge_e": -1.67, "change_in_work_function_eV": -0.13, "segregation_energy_eV": -0.68}}}, "structure": {"about": "The lowest form at the boundary, relaxed in r²SCAN, in Å, from the guest outwards. The boundary is normal to z.", "cell": [[5.713, -6.316, 0.0], [5.713, 6.316, 0.0], [0.0, 0.0, 23.364]], "atoms": "O 0.00 0.00 0.00; Si -1.60 -0.05 0.00; Si 1.60 -0.23 0.00; Ni 1.94 2.29 0.00; Ni -1.95 2.32 0.00; Ni 1.91 -1.18 -2.04; Ni 1.92 -1.18 2.04; Ni -2.03 -1.20 -1.93; Ni -2.03 -1.20 1.93; Si 1.93 1.17 2.10; Si 1.93 1.17 -2.10; Si -0.08 -0.69 -3.03; Si -0.08 -0.69 3.04; Si -1.97 1.16 -2.12; Si -1.97 1.16 2.12; Si 0.05 2.83 -1.33; Si 0.05 2.83 1.33; Ni -0.03 1.66 -3.35; Ni -0.03 1.66 3.35; Si -3.33 -1.74 0.00; Si 1.76 -3.45 1.32; Si 1.76 -3.45 -1.31; Si -1.82 -3.46 1.30; Si -1.82 -3.47 -1.30; Ni 0.01 -4.30 0.00; Si 3.78 -1.89 -1.10; Si 3.78 -1.89 1.10; Si -1.96 -2.35 -3.87; Si -1.95 -2.35 3.88; Si 1.84 -2.38 -3.94; Si 1.84 -2.38 3.94; Si 3.77 -0.59 -3.20; Si 3.77 -0.59 3.20; Si -3.86 -0.68 3.11; Si -3.86 -0.68 -3.11; Si -5.31 -0.36 0.00; Ni 3.79 1.71 3.37; Ni 3.79 1.71 -3.37; Si -0.04 0.47 -5.35; Si -0.04 0.47 5.35; Ni -3.85 1.69 -3.36; Ni -3.85 1.69 3.36; Si 1.87 2.23 -4.58; Si 1.87 2.23 4.58; Si -1.94 2.23 4.58; Si -1.94 2.23 -4.58; Ni -0.06 -1.83 -5.16; Ni -0.06 -1.83 5.16; Ni -0.08 5.07 2.07; Ni -0.08 5.07 -2.07; Si -0.02 3.90 -3.97; Si -0.02 3.90 3.97; Si -0.03 -5.24 -2.12; Si -0.03 -5.24 2.12; Si -0.04 -4.08 4.59; Si -0.03 -4.08 -4.59; Si 3.78 0.50 5.42; Si -3.84 0.48 -5.37; Si 3.78 0.50 -5.42; Si -3.84 0.47 5.37; Ni 3.76 -1.83 -5.18; Ni 3.76 -1.83 5.18; Ni -3.85 -1.84 -5.19; Ni -3.85 -1.84 5.19; Si 1.84 -1.26 -6.35; Si 1.84 -1.26 6.35; Si -1.95 -1.26 6.35; Si -1.95 -1.26 -6.35; Ni 1.86 1.05 -6.55; Ni 1.86 1.05 6.55; Ni -1.94 1.05 6.55; Ni -1.94 1.05 -6.55; Si -0.06 -3.02 -7.12; Si -0.06 -3.02 7.13; Si -0.04 1.57 7.83; Si -0.04 1.57 -7.83; Si 1.85 3.29 -7.14; Si 1.85 3.29 7.14; Si -1.96 3.29 -7.14; Si -1.96 3.29 7.14; Si -0.04 5.05 6.36; Si -0.04 5.05 -6.37; Ni -0.03 -5.27 6.56; Ni -0.03 -5.27 -6.56; Si -1.91 -0.12 -8.63; Si 1.89 -0.12 8.63; Si 1.89 -0.12 -8.63; Si -1.91 -0.12 8.63; Si 3.77 1.58 7.84; Si 3.77 1.58 -7.84; Si -3.84 1.58 7.83; Si -3.85 1.58 -7.83; Ni 1.84 -2.47 -8.34; Ni 1.84 -2.47 8.34; Ni -1.96 -2.47 -8.35; Ni -1.96 -2.47 8.35; Ni -0.06 3.84 -8.35; Ni -0.06 3.84 8.35; Ni 0.02 0.40 9.74; Ni 0.02 0.40 -9.74; Si -0.08 -1.94 9.60; Si -0.08 -1.94 -9.60; Ni -3.79 0.40 9.74; Ni -3.79 0.40 -9.74; Ni 3.83 0.40 9.74; Ni 3.83 0.40 -9.74; Si 3.73 -1.94 9.60; Si 3.73 -1.94 -9.60; Si -3.89 -1.94 9.60; Si -3.88 -1.94 -9.60; Si -0.01 6.19 8.64; Si -0.01 6.19 -8.64; Si -0.18 2.66 10.35; Si -0.18 2.66 -10.35; Si 1.73 -3.65 10.35; Si 1.73 -3.65 -10.35; Si -2.08 -3.65 10.35; Si -2.08 -3.65 -10.35; Si -0.65 -0.61 11.68; Si 1.29 0.89 11.68; Si -2.52 0.89 11.68; Ni -0.20 -3.07 11.68; Si 3.16 -0.61 11.68; Ni 1.71 3.25 11.68; Ni -2.10 3.25 11.68; Si -4.46 -0.61 11.68; Si -0.62 -5.43 11.68"}, "notes_on_the_results": {"doubts": ["In a form that counts at the boundary, the pushed Si atom lies 4.4 Å from the guest. So they're nearly two separate defects, which may gain more by parting further than was allowed."]}, "run_times": ["relaxations with the learned potential PET-MAD, which propose the guest's sites, 4 runs (96 to 126 atoms): 243 to 339 s each on 16 vCPUs (AMD EPYC, Intel Xeon).", "r²SCAN relaxation, 30 runs (96 to 127 atoms): 122 to 619 s each on 8 vCPUs (AMD EPYC, Intel Xeon).", "r²SCAN single point, with a search for lower electronic states, in the DFT code, 2 runs (96 to 97 atoms): 524 to 556 s each on 8 vCPUs (AMD EPYC, Intel Xeon).", "PBEsol stresses of the perfect crystal, for its lattice, in the DFT code (3 atoms): 6 s on 16 vCPUs (AMD EPYC).", "PBEsol single point, with a search for lower electronic states, in the DFT code, 2 runs (96 to 97 atoms): 257 to 288 s each on 8 vCPUs (AMD EPYC, Intel Xeon).", "RPBE stresses of the perfect crystal, for its lattice, in the DFT code (3 atoms): 6 s on 16 vCPUs (AMD EPYC).", "RPBE single point, with a search for lower electronic states, in the DFT code, 2 runs (96 to 97 atoms): 280 to 368 s each on 8 vCPUs (AMD EPYC, Intel Xeon).", "r²SCAN single point, with a search for lower electronic states, in the DFT code (126 atoms): 396 s on 16 vCPUs (AMD EPYC).", "r²SCAN single point, with a search for lower electronic states, in the DFT code, 4 runs (127 atoms): 31 to 60 s each on one H100.", "r²SCAN single point, with a search for lower electronic states, in the DFT code, 5 runs (126 to 127 atoms): 30 to 52 s each on one H200.", "PBEsol single point, with a search for lower electronic states, in the DFT code, 3 runs (127 atoms): 31 to 34 s each on one H100.", "PBEsol single point, with a search for lower electronic states, in the DFT code (126 atoms): 303 s on 16 vCPUs (AMD EPYC).", "RPBE single point, with a search for lower electronic states, in the DFT code, 3 runs (127 atoms): 20 to 41 s each on one H100.", "RPBE single point, with a search for lower electronic states, in the DFT code (126 atoms): 277 s on 16 vCPUs (AMD EPYC).", "PBEsol single point, with a search for lower electronic states, in the DFT code (126 atoms): 27 s on one H200.", "RPBE single point, with a search for lower electronic states, in the DFT code (126 atoms): 30 s on one H200."]}